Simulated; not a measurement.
{"series": "B on In in InGaZnO₄", "what_changes": "the dopant's concentration, and with it the shape of its ordered array", "about": "These values are gathered from the members' own records, and the series may have further members that aren't given here. A pair of members is compared in the methods that have both. The methods disagree on it if two put it in opposite orders, each by more than any stated margin, and it's otherwise too close to tell if one is within that margin. Signs are counted likewise. A percentage is null where the mean size is within the margin. Agreement between methods doesn't show that they're right.", "quantities": [{"quantity": "free electrons for each dopant, with holes negative", "methods_and_checks": ["Plane-wave PAW calculations in VASP 6.6.1 (our patched build) of ordered supercells with the undoped lattice, on r²SCAN's structures (with rVV10 in a layered host), with no spin–orbit coupling. Our own script unfolds their bands onto the host's."], "members": [{"member": "6.25% of the In sites (7.7×10²⁰ cm⁻³)", "note": "Another site or form lies close, and the other methods might prefer it.", "r²SCAN": 0.0, "TASK": 0.0, "LAK": 0.0}, {"member": "11.1% of the In sites (1.4×10²¹ cm⁻³)", "note": "Another site or form lies close, and the other methods might prefer it.", "HSE06": 0.0, "r²SCAN": 0.0, "TASK": 0.0, "LAK": 0.0}, {"member": "25% of the In sites (3.1×10²¹ cm⁻³)", "note": "It lowers its site's symmetry to the point group m. Here the host is distorted throughout the cell, which changes its bands too. In HSE06 other states lie between the host's edges, so the cell's own gap is narrower.", "HSE06": 0.0, "r²SCAN": 0.0, "TASK": 0.0, "LAK": 0.0}], "agreement": {"margin": 0.15, "all methods": {"on_each_member's_sign": {"agree": 0, "disagree": 0, "too_close_to_tell": 3}, "on_each_pair's_order": {"agree": 0, "disagree": 0, "too_close_to_tell": 3}}, "TASK against r²SCAN": {"on_each_member's_sign": {"agree": 0, "disagree": 0, "too_close_to_tell": 3}, "on_each_pair's_order": {"agree": 0, "disagree": 0, "too_close_to_tell": 3}, "mean_difference": 0.0, "mean_absolute_difference_as_percent_of_the_mean_size": null, "mean_absolute_difference_in_changes_between_members_as_percent_of_their_mean_size": null}, "LAK against r²SCAN": {"on_each_member's_sign": {"agree": 0, "disagree": 0, "too_close_to_tell": 3}, "on_each_pair's_order": {"agree": 0, "disagree": 0, "too_close_to_tell": 3}, "mean_difference": 0.0, "mean_absolute_difference_as_percent_of_the_mean_size": null, "mean_absolute_difference_in_changes_between_members_as_percent_of_their_mean_size": null}, "HSE06 against r²SCAN": {"on_each_member's_sign": {"agree": 0, "disagree": 0, "too_close_to_tell": 2}, "on_each_pair's_order": {"agree": 0, "disagree": 0, "too_close_to_tell": 1}, "mean_difference": 0.0, "mean_absolute_difference_as_percent_of_the_mean_size": null, "mean_absolute_difference_in_changes_between_members_as_percent_of_their_mean_size": null}}}, {"quantity": "the gap between the cell's own filled and empty bands, at the undoped lattice, in eV", "methods_and_checks": ["Plane-wave PAW calculations in VASP 6.6.1 (our patched build) of ordered supercells with the undoped lattice, on r²SCAN's structures (with rVV10 in a layered host), with no spin–orbit coupling. Our own script unfolds their bands onto the host's. It's over the k-points that were run, and counts the dopant's own bands. It's negative where they overlap, and isn't given where the carriers are clearly free or a band is partly filled. "], "members": [{"member": "6.25% of the In sites (7.7×10²⁰ cm⁻³)", "note": "Another site or form lies close, and the other methods might prefer it.", "r²SCAN": 1.724, "TASK": 2.642, "LAK": 1.943}, {"member": "11.1% of the In sites (1.4×10²¹ cm⁻³)", "note": "Another site or form lies close, and the other methods might prefer it.", "HSE06": 2.942, "r²SCAN": 1.698, "TASK": 2.621, "LAK": 1.91}, {"member": "25% of the In sites (3.1×10²¹ cm⁻³)", "note": "It lowers its site's symmetry to the point group m. Here the host is distorted throughout the cell, which changes its bands too. In HSE06 other states lie between the host's edges, so the cell's own gap is narrower.", "HSE06": 3.114, "r²SCAN": 1.91, "TASK": 2.859, "LAK": 2.106}], "agreement": {"margin": 0.01, "all methods": {"on_each_member's_sign": {"agree": 3, "disagree": 0}, "on_each_pair's_order": {"agree": 3, "disagree": 0}}, "TASK against r²SCAN": {"on_each_member's_sign": {"agree": 3, "disagree": 0}, "on_each_pair's_order": {"agree": 3, "disagree": 0}, "mean_difference": 0.93, "mean_absolute_difference_as_percent_of_the_mean_size": 52.3, "mean_absolute_difference_in_changes_between_members_as_percent_of_their_mean_size": 14.6}, "LAK against r²SCAN": {"on_each_member's_sign": {"agree": 3, "disagree": 0}, "on_each_pair's_order": {"agree": 3, "disagree": 0}, "mean_difference": 0.209, "mean_absolute_difference_as_percent_of_the_mean_size": 11.8, "mean_absolute_difference_in_changes_between_members_as_percent_of_their_mean_size": 10.8}, "HSE06 against r²SCAN": {"on_each_member's_sign": {"agree": 2, "disagree": 0}, "on_each_pair's_order": {"agree": 1, "disagree": 0}, "mean_difference": 1.22, "mean_absolute_difference_as_percent_of_the_mean_size": 67.8, "mean_absolute_difference_in_changes_between_members_as_percent_of_their_mean_size": 18.9}}}, {"quantity": "the change in the gap between the host's band edges, at the undoped lattice, in eV", "methods_and_checks": ["Plane-wave PAW calculations in VASP 6.6.1 (our patched build) of ordered supercells with the undoped lattice, on r²SCAN's structures (with rVV10 in a layered host), with no spin–orbit coupling. Our own script unfolds their bands onto the host's. None of these functionals has the carriers' dynamical screening, which narrows a real doped crystal's gap, and only the hybrid has part of their exchange. The gap's narrowing by carriers missed our check: for Si in β-Ga₂O₃ and Zn in GaAs, HSE06 gave only about 12% of that inferred from measurements, and the meta-GGAs about 5%. For 11 isovalent dopants in tetrahedral hosts and In₂O₃, HSE06's change of gap, with the lattice free, always had the measured sign, and a median error of 0.02 eV, or 18% (15 to 34% in the meta-GGAs). It missed our check on the differences between one host's dopants. The array's shape matters. For 147 dopants in two shapes of cell, scaled to one concentration, r²SCAN's change of gap differed by a median of 0.012 eV (28% of it), and for one in ten by over 0.04 eV, or more than its own size. The edges are the host's own, at 0.33 of the way from Γ to Z and at Γ, and each is the mean of any states that the dopant splits, at one k-point of the cell. Its own states, a split-off one or another valley may lie further into the gap."], "members": [{"member": "6.25% of the In sites (7.7×10²⁰ cm⁻³)", "note": "Another site or form lies close, and the other methods might prefer it.", "r²SCAN": -0.022, "TASK": -0.03, "LAK": -0.035}, {"member": "11.1% of the In sites (1.4×10²¹ cm⁻³)", "note": "Another site or form lies close, and the other methods might prefer it.", "HSE06": -0.052, "r²SCAN": -0.049, "TASK": -0.05, "LAK": -0.07}, {"member": "25% of the In sites (3.1×10²¹ cm⁻³)", "note": "It lowers its site's symmetry to the point group m. Here the host is distorted throughout the cell, which changes its bands too. In HSE06 other states lie between the host's edges, so the cell's own gap is narrower.", "HSE06": 0.179, "r²SCAN": 0.177, "TASK": 0.201, "LAK": 0.131}], "agreement": {"margin": 0.01, "all methods": {"on_each_member's_sign": {"agree": 3, "disagree": 0}, "on_each_pair's_order": {"agree": 3, "disagree": 0}}, "TASK against r²SCAN": {"on_each_member's_sign": {"agree": 3, "disagree": 0}, "on_each_pair's_order": {"agree": 3, "disagree": 0}, "mean_difference": 0.005, "mean_absolute_difference_as_percent_of_the_mean_size": 13.3, "mean_absolute_difference_in_changes_between_members_as_percent_of_their_mean_size": 14.2}, "LAK against r²SCAN": {"on_each_member's_sign": {"agree": 3, "disagree": 0}, "on_each_pair's_order": {"agree": 3, "disagree": 0}, "mean_difference": -0.0267, "mean_absolute_difference_as_percent_of_the_mean_size": 32.3, "mean_absolute_difference_in_changes_between_members_as_percent_of_their_mean_size": 14.6}, "HSE06 against r²SCAN": {"on_each_member's_sign": {"agree": 2, "disagree": 0}, "on_each_pair's_order": {"agree": 1, "disagree": 0}, "mean_difference": -0.0005, "mean_absolute_difference_as_percent_of_the_mean_size": 2.2, "mean_absolute_difference_in_changes_between_members_as_percent_of_their_mean_size": 2.2}}}, {"quantity": "the change in the gap once the lattice is free, in eV", "methods_and_checks": ["Plane-wave PAW calculations in VASP 6.6.1 (our patched build) of ordered supercells with the undoped lattice, on r²SCAN's structures (with rVV10 in a layered host), with no spin–orbit coupling. Our own script unfolds their bands onto the host's. None of these functionals has the carriers' dynamical screening, which narrows a real doped crystal's gap, and only the hybrid has part of their exchange. The gap's narrowing by carriers missed our check: for Si in β-Ga₂O₃ and Zn in GaAs, HSE06 gave only about 12% of that inferred from measurements, and the meta-GGAs about 5%. For 11 isovalent dopants in tetrahedral hosts and In₂O₃, HSE06's change of gap, with the lattice free, always had the measured sign, and a median error of 0.02 eV, or 18% (15 to 34% in the meta-GGAs). It missed our check on the differences between one host's dopants. The array's shape matters. For 147 dopants in two shapes of cell, scaled to one concentration, r²SCAN's change of gap differed by a median of 0.012 eV (28% of it), and for one in ten by over 0.04 eV, or more than its own size. The edges are the host's own, at 0.33 of the way from Γ to Z and at Γ, and each is the mean of any states that the dopant splits, at one k-point of the cell. Its own states, a split-off one or another valley may lie further into the gap. To that is added the undoped host's change of gap, in r²SCAN, under the strain that would free the doped cell."], "members": [{"member": "6.25% of the In sites (7.7×10²⁰ cm⁻³)", "note": "Another site or form lies close, and the other methods might prefer it.", "r²SCAN": -0.018, "TASK": -0.026, "LAK": -0.031}, {"member": "11.1% of the In sites (1.4×10²¹ cm⁻³)", "note": "Another site or form lies close, and the other methods might prefer it.", "HSE06": -0.046, "r²SCAN": -0.043, "TASK": -0.043, "LAK": -0.064}, {"member": "25% of the In sites (3.1×10²¹ cm⁻³)", "note": "It lowers its site's symmetry to the point group m. Here the host is distorted throughout the cell, which changes its bands too. In HSE06 other states lie between the host's edges, so the cell's own gap is narrower.", "HSE06": 0.174, "r²SCAN": 0.172, "TASK": 0.196, "LAK": 0.126}], "agreement": {"margin": 0.01, "all methods": {"on_each_member's_sign": {"agree": 3, "disagree": 0}, "on_each_pair's_order": {"agree": 3, "disagree": 0}}, "TASK against r²SCAN": {"on_each_member's_sign": {"agree": 3, "disagree": 0}, "on_each_pair's_order": {"agree": 3, "disagree": 0}, "mean_difference": 0.00533, "mean_absolute_difference_as_percent_of_the_mean_size": 13.7, "mean_absolute_difference_in_changes_between_members_as_percent_of_their_mean_size": 14.9}, "LAK against r²SCAN": {"on_each_member's_sign": {"agree": 3, "disagree": 0}, "on_each_pair's_order": {"agree": 3, "disagree": 0}, "mean_difference": -0.0267, "mean_absolute_difference_as_percent_of_the_mean_size": 34.3, "mean_absolute_difference_in_changes_between_members_as_percent_of_their_mean_size": 15.3}, "HSE06 against r²SCAN": {"on_each_member's_sign": {"agree": 2, "disagree": 0}, "on_each_pair's_order": {"agree": 1, "disagree": 0}, "mean_difference": -0.0005, "mean_absolute_difference_as_percent_of_the_mean_size": 2.3, "mean_absolute_difference_in_changes_between_members_as_percent_of_their_mean_size": 2.3}}}, {"quantity": "the lattice's mean linear strain over the dopants' density, in Å³", "methods_and_checks": ["r²SCAN in VASP 6.6.1 (our patched build): the stress of an ordered supercell, relaxed at the undoped lattice, over the host's stiffness. Against measured lattices, for 17 dopants in Si, Ge, diamond, GaAs, GaSb and two oxides, the median error in the strain over the dopants' density was 0.25 Å³, or 9%, with every sign right, which passed our check. In those oxides, Nb's in SrTiO₃ was 1% too large, and Sn's in In₂O₃ 37% too small. It has no layered host."], "members": [{"member": "6.25% of the In sites (7.7×10²⁰ cm⁻³)", "note": "Another site or form lies close, and the other methods might prefer it.", "r²SCAN": -1.61}, {"member": "11.1% of the In sites (1.4×10²¹ cm⁻³)", "note": "Another site or form lies close, and the other methods might prefer it.", "r²SCAN": -1.47}, {"member": "25% of the In sites (3.1×10²¹ cm⁻³)", "note": "It lowers its site's symmetry to the point group m. Here the host is distorted throughout the cell, which changes its bands too. In HSE06 other states lie between the host's edges, so the cell's own gap is narrower.", "r²SCAN": -0.26}]}]}